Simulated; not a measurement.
{"material": "amorphous In₂₀Te₈₀", "family": "selector and phase-change alloys", "design": {"base": "Te", "second": "In", "second_percent": 20, "third": null, "third_percent": 0, "fourth": null, "fourth_percent": 0}, "nominal_atomic_percent": {"In": 20.0, "Te": 80.0}, "method": "One cell of this glass. A learned potential (a NEP) made a melt of about 100 atoms at 1400 K. The DFT code then cooled it on r²SCAN+rVV10's own forces, from 1200 to 300 K at 14 K/ps under 0.3 GPa, at Γ, with large-core PAW datasets, a cutoff of 300 eV, a smearing of 0.15 eV, steps of 12 fs and a loose convergence of the electrons. It then relaxed the atoms and the volume at 0 K, with its usual datasets. One cell's values scatter about the glass's. The load was chosen to bring six trial glasses near their measured densities when a learned potential cooled them. So fast a quench leaves more disorder than a real glass has, and the composition may really crystallise or unmix. The DFT code calculated the cells in r²SCAN+rVV10 at Γ, without spin. A cell counts as relaxed if no force is over 0.15 eV/Å. A learned potential proposes how the ions follow a strain or a field, and directions in which it slides are pinned. That can leave one cell's modulus a fifth too high. The moduli are Voigt's averages, an upper bound. Neighbours are counted within 0.4 Å of the sum of their covalent radii but not across four-membered rings, and their means are over the atoms. The mean bond length averages each kind of bond's median. The formation energy is from the elements' crystals, in the same build and at the same cutoff but on their own k-meshes, with no correction. The electrons' responses are plain r²SCAN's. ε∞ and the Born charges are by perturbation theory, on a shifted 2×2×2 mesh. The spectrum is the DFT code's, of independent electrons on a 2×2×2 mesh, with the empty bands raised by HSE06's shift. Tauc's line is fitted where α is 100,000 to 400,000 per cm. The index is at 1550 nm, from that spectrum alone. The index leaves out the defects' absorption, below the Tauc gap or under 0.25 eV in r²SCAN. From that cut up to the foot of the range of Tauc's fit, or to 0.2 eV above the cut if that is higher, ε₂ is capped by a curve of Tauc's form, (1 − cut/E)², which is scaled to meet the spectrum there, so that ε₂ falls to zero with no step. That shape is a choice. The cut, and the share of ε₂ that the cap keeps, are the whole glass's. A nearly gapless cell's index can be a fifth from the others'. In plain r²SCAN this cell's gap is 0.76 eV at Γ, but 0.67 eV on the spectrum's mesh, so a gap at Γ overstates its band gap.", "check_against_measurements": "None of these values has been checked against measurements.", "atoms_in_the_cell": {"In": 20, "Te": 80}, "density_g_per_cm3": 5.585, "youngs_modulus_gpa": null, "mean_coordination": 2.76, "mean_bond_length_angstrom": 2.842, "formation_energy_ev_per_atom": -0.108, "static_dielectric_constant": 28.274, "refractive_index": 3.8, "tauc_gap_ev": 0.958, "bulk_modulus_gpa": null, "shear_modulus_gpa": null, "electronic_dielectric_constant": 13.406, "hse06_gap_between_levels_at_gamma_ev": 1.081, "failures": [], "structure_relaxed_by_dft": {"cubic_cell_side_angstrom": 15.491, "positions_angstrom": {"In": [[9.921, 5.261, 2.256], [8.091, 1.256, 6.991], [11.677, 5.946, 11.088], [12.943, 3.618, 14.671], [15.328, 12.786, 11.232], [13.855, 5.003, 2.899], [8.611, 11.287, 14.056], [3.019, 6.462, 6.347], [6.809, 10.399, 10.856], [10.527, 10.076, 8.996], [1.574, 12.228, 4.911], [10.471, 4.996, 6.751], [8.051, 12.544, 7.242], [7.312, 11.562, 3.175], [10.807, 11.07, 4.773], [6.888, 4.347, 14.844], [13.089, 1.574, 10.608], [2.797, 14.597, 14.939], [8.474, 3.673, 9.743], [4.589, 6.846, 2.241]], "Te": [[6.869, 3.347, 3.286], [12.301, 10.513, 11.342], [4.22, 5.543, 8.911], [7.051, 13.604, 13.248], [0.349, 9.029, 15.09], [8.754, 7.867, 8.621], [0.55, 7.745, 2.044], [10.191, 13.882, 4.063], [7.811, 8.922, 12.966], [2.92, 9.97, 10.395], [8.511, 0.092, 0.509], [8.786, 10.142, 1.274], [4.556, 11.158, 2.64], [12.395, 10.722, 7.003], [0.826, 3.655, 2.751], [8.851, 5.881, 11.396], [10.598, 13.579, 0.798], [4.69, 0.86, 13.682], [4.972, 12.251, 11.851], [1.585, 15.433, 1.894], [15.139, 2.293, 0.288], [10.066, 14.566, 6.76], [1.899, 12.073, 14.175], [0.159, 13.375, 7.005], [7.779, 4.2, 7.034], [10.533, 1.876, 9.221], [11.943, 6.774, 8.456], [14.033, 3.829, 7.789], [13.349, 6.893, 4.932], [5.846, 2.136, 0.778], [5.68, 13.763, 6.527], [5.212, 5.232, 12.776], [0.205, 11.926, 2.453], [12.246, 5.892, 0.726], [4.567, 9.075, 0.535], [6.638, 14.189, 2.06], [15.329, 1.625, 8.917], [3.388, 10.416, 5.983], [1.694, 14.803, 10.724], [13.63, 4.079, 11.942], [14.347, 15.062, 5.226], [8.838, 12.212, 9.887], [12.808, 13.197, 9.951], [14.725, 7.129, 13.457], [3.854, 2.682, 5.256], [12.113, 14.932, 12.091], [11.55, 10.016, 2.262], [2.59, 5.413, 0.761], [2.422, 0.44, 6.141], [3.521, 11.811, 8.477], [4.658, 2.725, 8.553], [12.724, 15.485, 0.829], [11.288, 12.012, 13.834], [0.766, 0.563, 13.106], [15.443, 6.454, 9.015], [12.086, 7.988, 13.064], [2.108, 5.935, 10.652], [8.172, 10.288, 5.539], [14.416, 9.571, 3.59], [6.213, 15.478, 8.769], [14.832, 13.108, 14.009], [11.876, 2.534, 6.369], [12.733, 2.454, 3.613], [9.754, 2.69, 3.235], [10.582, 6.921, 4.616], [13.271, 13.234, 3.511], [3.227, 14.435, 3.923], [1.479, 4.224, 5.623], [6.486, 0.89, 4.653], [5.42, 12.588, 0.072], [7.517, 6.375, 1.203], [2.724, 2.631, 12.892], [9.222, 3.807, 13.374], [6.249, 2.407, 10.859], [11.185, 1.439, 14.472], [3.557, 7.073, 14.061], [1.205, 8.352, 7.258], [5.29, 7.032, 4.888], [6.157, 8.947, 8.609], [0.195, 10.066, 10.792]]}}, "notes_on_the_results": {"why_null": "Values of youngs_modulus_gpa, bulk_modulus_gpa and shear_modulus_gpa that aren't known to be sound are left out."}, "run_times": ["melt and quench on a learned NEP in LAMMPS, and an anneal on PET-MAD-S 1.6, of which only 4 hot melts are used here, 6 runs (100 atoms): 629 to 707 s each on 4 vCPUs (Intel Xeon).", "r²SCAN+rVV10 dynamics in the DFT code, for one of a quench's four stages, 16 runs (100 atoms): 2,470 to 7,446 s each on 16 vCPUs (AMD EPYC, Intel Xeon).", "r²SCAN+rVV10 relaxation, 4 runs (100 atoms): 133 to 1,033 s each on 8 vCPUs (AMD EPYC, Intel Xeon).", "r²SCAN+rVV10 elastic constants in the DFT code, with the ions' moves proposed by the learned potential PET-MAD-S 1.6, 4 runs (100 atoms): 165 to 689 s each on 16 vCPUs (AMD EPYC, Intel Xeon).", "r²SCAN optical spectrum and HSE06 levels in the DFT code, 4 runs (100 atoms): 149 to 306 s each on 16 vCPUs (AMD EPYC, Intel Xeon).", "r²SCAN response to a field in the DFT code, 3 runs (100 atoms): 375 to 3,670 s each on 16 vCPUs (AMD EPYC, Intel Xeon).", "r²SCAN+rVV10 force constants in the DFT code, along moves proposed by the learned potential PET-MAD-S 1.6, 3 runs (100 atoms): 122 to 204 s each on 16 vCPUs (AMD EPYC, Intel Xeon)."]}